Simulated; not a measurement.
{"formula": "ScMn2", "space_group": "P6_3/mmc", "property": "a calculation that gave no result", "of": "relaxed structure and ground state", "method": {"name": "r²SCAN", "program": "ABINIT 10.8.3", "in_general": "The crystal is relaxed with density functional theory in ABINIT, a plane-wave PAW code, using r²SCAN, a meta-GGA functional, with spin. DFT starts from a learned potential's guess (PET-MAD or PET-OMat) where that lies near the starting structure, and from the starting structure too where the guess goes far. A few collinear magnetic orders are tried wherever a moment survives, and the relaxation keeps the starting symmetry unless such an order lowers it. All this is at 0 K, for perfectly ordered crystals, without zero-point energy, spin–orbit coupling, a Hubbard U or long-range dispersion forces. ABINIT's PAW files are the JTH set, which was made with PBE."}, "notes": ["Its times may leave out other runs that it had begun."], "structure": {"relaxed_in": null, "starting_structure": "a calculated one from the Materials Project", "before_relaxation": {"space_group": "P6_3/mmc", "cell": {"a": 5.342, "c": 8.235}, "sites": [["Sc", "4f", "1/3", "2/3", 0.0659], ["Mn", "2a", 0, 0, 0], ["Mn", "6h", 0.829, 0.658, 0.25]]}}, "notes_on_the_results": {"notes": ["The electrons did not reach self-consistency."]}, "run_times": {"this_calculation": ["ABINIT, r²SCAN single point, 31 runs: from 5.0 min (12 atoms, 192 k-points, light settings) to 7.9 h (12 atoms, 196 k-points, spin-polarised, light settings) on 16 vCPUs, summing to 62 h.", "The learned potential PET-OMat, finite-difference Hessian to precondition DFT's relaxation, 10 runs: from 10 s to 15 s (both of those: 12 atoms) on 4 vCPUs, summing to 1.9 min.", "ABINIT, r²SCAN relaxation, 8 runs (12 atoms): from 8.7 min (144 k-points, 3 steps) to 3.5 h (144 k-points, spin-polarised, 10 steps) on 16 vCPUs, summing to 11 h.", "ABINIT, r²SCAN single point, with its SCF unconverged, 16 runs (12 atoms, spin-polarised): from 66 min (48 k-points, light settings) to 6.7 h (320 k-points) on 16 vCPUs, summing to 74 h.", "ABINIT, check of an input that wasn't run, unfinished, 9 runs: 1 to 2 s each on 16 vCPUs, summing to 15 s.", "ABINIT, r²SCAN single point, unfinished, 3 runs (spin-polarised, light settings): from 8.0 h to 8.0 h (both of those: 24 atoms, 96 k-points) on 16 vCPUs (AMD EPYC), summing to 24 h.", "ABINIT, r²SCAN relaxation, with its SCF unconverged, 2 runs (12 atoms, 144 k-points, spin-polarised): 3.8 h each on 16 vCPUs (AMD EPYC).", "ABINIT, r²SCAN relaxation, unfinished (24 atoms, 60 k-points, spin-polarised): 8.0 h on 16 vCPUs (AMD EPYC).", "Together these used 2977 vCPU-hours."]}}